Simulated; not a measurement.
{"formula": "C8H6CdClN3O3S", "space_group": "P2_1", "property": "refractive index and optical absorption", "method": {"name": "r²SCAN+rVV10 by independent particles, moved to HSE06's gap, without excitons, local fields, phonons or spin–orbit coupling", "program": "dft", "known_error": "In our tests on 54 crystals with direct gaps over 1.2 eV, it missed the refractive index measured below the gap by 3% on average, while Abbe numbers were about a quarter too high, and absorption near the edge was often only half the measured."}, "notes": ["Local fields would lower the index and the absorption most for light polarised perpendicular to its layers. In our tests on four layered semiconductors, that index less the one within the layers was 0.2 to 0.6 too high, so a large birefringence may be half the real one, and a small one many times too small or of the wrong sign.", "The remaining notes are on the crystal's structure and ground state.", "The gap in r²SCAN+rVV10 is typically 20 to 30% too narrow, by our tests."], "structure": {"cell": {"a": 6.55, "b": 7.757, "c": 10.353, "beta": 99.32}, "sites": [["Cd", "2a", 0.0141, 0.0004, 0.4935], ["C", "2a", 0.0299, 0.7918, 0.9763], ["C", "2a", 0.0219, 0.247, 0.903], ["C", "2a", 0.12, 0.2872, 0.1352], ["C", "2a", 0.2216, 0.1964, 0.8919], ["C", "2a", 0.3192, 0.2371, 0.1228], ["C", "2a", 0.3714, 0.1898, 0.0029], ["C", "2a", 0.3964, 0.6041, 0.7204], ["C", "2a", 0.4344, 0.8801, 0.7006], ["O", "2a", 0.1212, 0.6124, 0.3226], ["O", "2a", 0.1305, 0.926, 0.3008], ["O", "2a", 0.3654, 0.7471, 0.1996], ["N", "2a", 0.2447, 0.6598, 0.6324], ["N", "2a", 0.2676, 0.834, 0.6203], ["N", "2a", 0.4815, 0.2391, 0.2333], ["H", "2a", 0.0849, 0.3222, 0.2303], ["H", "2a", 0.1864, 0.8317, 0.97], ["H", "2a", 0.2605, 0.1658, 0.7968], ["H", "2a", 0.4281, 0.4719, 0.7501], ["H", "2a", 0.4983, 1.0087, 0.7141], ["H", "2a", 0.4717, 0.6528, 0.0049], ["S", "2a", 0.1647, 0.7585, 0.2416], ["Cl", "2a", 0.2594, 0.2591, 0.5162]], "relaxed_in": "r²SCAN+rVV10", "starting_structure": "a measured one from the Crystallography Open Database"}, "values": {"refractive_index_at_long_wavelengths": 1.77, "electronic_permittivity": 3.13, "refractive_index_at_589_nm": 1.8, "refractive_index_at_589_nm_by_polarisation": {"along b": 1.72, "at 37° from c": 1.76, "at 46° from a": 1.92}, "birefringence_at_long_wavelengths": 0.181, "birefringence_at_589_nm": 0.205, "abbe_number": 32, "onset_of_direct_absorption_at_1_per_μm_eV": 5.28, "onset_above_band_gap_eV": 0.01, "onset_of_direct_absorption_at_10_per_μm_eV": 5.44, "direct_absorption_at_589_nm_per_μm": 0, "efficiency_of_an_ideal_solar_cell_0.5_μm_thick_by_direct_absorption_percent": 0.0}, "ground_state": {"method": "r²SCAN+rVV10", "program": "dft", "energy_above_hull_meV_per_atom": 251, "magnetic_order": "none"}, "notes_on_the_results": {"notes": ["Every transition is moved up by 0.95 eV, which makes the least direct gap 5.28 eV, as in HSE06. That is also its band gap, to within 0.02 eV.", "The transition across r²SCAN+rVV10's least direct gap, at Γ, is weak: its Kane energy 2|p|²/m is 0.66 eV, as a mean over polarisations. The first transition at that point whose mean Kane energy is 1 eV or more lies 0.44 eV higher.", "Some polarisation reaches 1 per μm at 5.28 eV, and at 5.42 eV all of them do, a spread of 0.15 eV. The first polarisation lies at 24° from a and the last along b, 90° apart.", "Up to 12 eV, the mean ε₂, smoothed, has peaks of 4.7 at 6.0 eV, 2.7 at 7.5 eV and 2.2 at 8.5 eV.", "The onsets share the error of HSE06's gap. In our tests on crystals other than halides to which it gave 4 to 6 eV, HSE06 missed 14 measured band gaps by 0.4 eV on average, nearly always too narrow, and 28 edges of absorption by as much, either way."]}, "run_times": {"this_property": ["HSE06 single point with band energies (46 atoms, 12 k-points, bands at 6 k-points): 52 s on 16 vCPUs (AMD EPYC).", "r²SCAN+rVV10 single point with independent-particle optics, 2 runs (46 atoms, 36 k-points): 37 s (1 k-point for the optics, 73 empty bands) and 6.6 min (120 empty bands) on 16 vCPUs (AMD EPYC).", "Together these used 2.2 vCPU-hours."]}}